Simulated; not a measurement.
{"formula": "Mn2Co3Ge", "space_group": "Cmmm", "property": "magnetocrystalline anisotropy and orbital moments", "method": {"name": "r²SCAN with spin–orbit coupling, in the projected form, by second variation, summed by tetrahedra, without the spins' canting", "program": "dft", "known_error": "On 20 ferromagnetic metals in our tests, given their measured structures and orders, it had the measured easy direction for 16 and the anisotropy constant within a factor of two for 10, but another order can reverse its sign. r²SCAN has no unique form for spins that can tilt. On 60 random magnets with small cells, in the DFT code but with smearing, older PAW data and coarser k-meshes, the spin–orbit part in its multicollinear form, which we trust less, differed from the projected form's by a median of 21%, and had the other sign for 6."}, "notes": ["The anisotropy is for 0 K, and includes the dipolar energy. We haven't tested the orbital moments against measurements.", "An element's sites are numbered as they come in the structure.", "The remaining notes are on the crystal's structure and ground state.", "r²SCAN puts the magnetic metals Cr, Fe and Co too low in energy beside many of their compounds, so one that has been made can seem unstable, most of all where that element is among its competing phases.", "r²SCAN can give a metal moments that are too large, or that the real one lacks, and can choose the wrong order.", "r²SCAN's large moments on Mn made several metals' volumes over 5% too large in our tests."], "caution": "Some of these results are doubtful; see the notes after them.", "values": {"anisotropy_constant_MJ_per_m3": 0.097, "anisotropy_energy_meV_per_magnetic_atom": 0.0084, "easy_axis": "b", "hard_axis": "a", "direction_is_clear_of_the_k_point_error": false, "spin_magnetisation_T": 1.57, "orbital_moments_μB": {"spins along b": {"Mn1": 0.013, "Mn2": 0.014, "Mn3": 0.013, "Co1": 0.03, "Co2": 0.029}, "spins along c": {"Mn1": 0.013, "Mn2": 0.013, "Mn3": 0.013, "Co1": 0.029, "Co2": 0.032}}}, "structure": {"cell": {"a": 4.029, "b": 12.189, "c": 5.682}, "sites": [["Mn", "2a", 0, 0, 0], ["Mn", "2d", 0, 0, 0.5], ["Mn", "4i", 0, 0.3332, 0], ["Co", "4l", 0, 0.5, 0.2471], ["Co", "8n", 0, 0.1688, 0.2559], ["Ge", "4j", 0, 0.3414, 0.5]], "relaxed_in": "r²SCAN", "starting_structure": "a calculated one from the Alexandria database"}, "ground_state": {"method": "r²SCAN", "program": "dft", "energy_above_hull_meV_per_atom": 59, "magnetic_order": "ferromagnetic"}, "notes_on_the_results": {"notes": ["Spin–orbit coupling is added to the collinear state by second variation. In r²SCAN the spin moments within atomic spheres are Mn1 3.30, Mn2 3.15, Mn3 3.21, Co1 1.16, Co2 1.10, Ge −0.06 μB. The magnetic atoms are taken to be those of Mn1, Mn2, Mn3, Co1 and Co2.", "The easiest direction comes out as b. Spins along c cost 0.0084 meV per magnetic atom more, and along a, the hardest, 0.0364. The barrier between the first two is K = 0.097 MJ/m³, to within about 0.084 from the k-points and how they are summed. K is too near its error, so which direction is easier isn't settled.", "In meV per magnetic atom, the energy along c less that along b is made of −0.0140 from spin–orbit coupling in second variation with smearing, +0.0146 from removing the smearing and +0.0078 from the dipolar fields between the atoms (without a sample's shape). Half the change in each element's spin–orbit energy is Mn −0.0054, Co −0.0041, Ge −0.0051. That splits what two elements cause together equally between them, and would add up to the first part if second order were exact. The shares leave out what removing the smearing adds, so they are at best a rough guide to which element causes the anisotropy.", "Orbital moments are means over a site's atoms, projected on orthogonalised (Löwdin) atomic orbitals, in second variation, and positive where parallel to the atom's spin.", "The anisotropy field 2|K|/M would be 0.155 T and the hardness 0.22, but no field, magnetic hardness or energy product is given as a value, since K's sign isn't settled.", "The dipolar part is summed over the spin density of the run without spin–orbit coupling. It leaves out each atom's field on itself, taking an atom to be all the points that lie nearest to it.", "In its projected form, r²SCAN sees the spin density only along the direction that is being tested, so a tilt of the spins away from that direction has no exchange field. Symmetry lets the spins cant when they lie along some of these directions. The projected form leaves out the energy of that canting, which can exceed the whole anisotropy, and reverse its sign.", "The finest k-mesh has 8,748 points. The directions' energies are summed on it by tetrahedra, which have no smearing but converge more slowly with the k-mesh. The density, the spin and orbital moments and the elements' shares have a Gaussian smearing of 0.1 eV. The PAW data and the cutoff, of 561 eV, are the defaults of the DFT code.", "The remaining notes are on the crystal's structure and ground state.", "Another structure of this formula, one built by analogy with a form of Fe₂Co₃Ge, in space group P-3m1, lies 40 meV per atom below the crystal."]}, "run_times": {"this_property": ["r²SCAN single point (12 atoms, 324 k-points, spin-polarised): 29 s on 8 vCPUs (Intel Xeon).", "NumPy and SciPy, dipolar sum over the spin density: 6 s on 8 vCPUs (Intel Xeon).", "r²SCAN single point with force-theorem magnetic anisotropy, continued from the converged state, 2 runs (12 atoms, 324 k-points, spin-polarised): 5.0 min (2,592-point k-mesh for the non-self-consistent bands) and 11 min (8,748-point k-mesh for the non-self-consistent bands) on 8 vCPUs (Intel Xeon).", "Together these used 2.2 vCPU-hours."]}}